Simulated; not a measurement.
{"formula": "Zr3VPt12", "space_group": "P4/mmm", "property": "relaxed structure and formation energy", "method": {"name": "r²SCAN", "program": "our DFT code", "known_error": "On magnetic metals in our tests, it missed measured formation enthalpies by 0.08 eV per atom and volumes by 2% on average. Its competing phases and elements may have used any of our builds. Put on one zero, their energies agreed within 0.13 meV per atom in nine of ten, but about one magnetic run in fifty ended in another state."}, "notes": ["A learned potential took the relaxation's first steps, and DFT finished it. No distortion of lower symmetry was looked for, except any that an order of spins or orbitals brings, so the crystal may be unstable against one.", "The values with spin–orbit coupling rest on a further run, with no atom moved and the spins started along c. All the others leave it out. In our tests on six compounds, our DFT code and VASP differed by 0.01 eV per atom on average in the coupling's effect on the formation energy.", "The hull is built from a list of measured and predicted phases of these elements, in the same method. Most of those were relaxed by a learned potential and then loosely by DFT, which in a few left the potential's cell as it was.", "In our tests the cohesive energies of 22 transition metals missed by 0.4 eV per atom on average, and a compound carries its elements' errors in proportion.", "The states at the Fermi level are averaged over about 0.1 eV.", "A label such as Zr1 counts that element's sites, in the structure's order.", "The formation energy is relative to ω-Zr (lower in r²SCAN than its usual form), bcc V and fcc Pt.", "Our list of phases has no other structure of this formula, so none was compared.", "r²SCAN can give a metal moments that are too large, or that the real one lacks, and can choose the wrong order."], "caution": "Some of these results are doubtful; see the notes after them.", "structure": {"cell": {"a": 3.998, "c": 15.962}, "sites": [["Zr", "1a", 0, 0, 0], ["Zr", "2g", 0, 0, 0.2547], ["V", "1b", 0, 0, 0.5], ["Pt", "1c", 0.5, 0.5, 0], ["Pt", "1d", 0.5, 0.5, 0.5], ["Pt", "2h", 0.5, 0.5, 0.2525], ["Pt", "4i", 0, 0.5, 0.1263], ["Pt", "4i", 0, 0.5, 0.3792]], "relaxed_in": "r²SCAN", "before_relaxation": {"source": "a calculated one from the Alexandria database", "space_group": "P4/mmm", "cell": {"a": 4.021, "c": 16.099}, "sites": [["Zr", "1a", 0, 0, 0], ["Zr", "2g", 0, 0, 0.2544], ["V", "1b", 0, 0, 0.5], ["Pt", "1c", 0.5, 0.5, 0], ["Pt", "1d", 0.5, 0.5, 0.5], ["Pt", "2h", 0.5, 0.5, 0.2531], ["Pt", "4i", 0, 0.5, 0.1265], ["Pt", "4i", 0, 0.5, 0.3802]]}}, "values": {"formation_energy_eV_per_atom": -0.955, "energy_above_hull_meV_per_atom": 15, "cohesive_energy_eV_per_atom": 6.57, "band_gap_eV": 0.0, "states_at_fermi_level_per_eV_per_atom": 0.3, "unenhanced_sommerfeld_coefficient_mJ_per_K2_per_mol_of_atoms": 0.72, "density_g_per_cm3": 17.35, "volume_Å3_per_atom": 15.94, "magnetic_order": "antiferromagnetic", "kind_of_order_is_decided_in_this_method": false, "net_moment_μB_per_formula_unit": 0.0, "formation_energy_with_spin_orbit_eV_per_atom": -0.927, "band_gap_with_spin_orbit_eV": 0.0, "states_at_fermi_level_with_spin_orbit_per_eV_per_atom": 0.3, "dimensions_of_bonding": 3, "is_polar": false, "nearest_neighbours_Å": {"Pt–Pt": 2.78, "V–Pt": 2.78, "Zr–Pt": 2.82}, "neighbours": {"Zr1 and Zr2": "12 Pt at 2.82 to 2.86 Å [cuboctahedron]", "V": "12 Pt (8 at 2.78 and 4 at 2.83 Å) [cuboctahedron]", "Pt1, Pt3 and Pt4": "4 Zr at 2.83 to 2.86 Å and 8 Pt at 2.83 to 2.84 Å [cuboctahedron]", "Pt2": "8 Pt at 2.78 Å and 4 V at 2.83 Å [cuboctahedron]", "Pt5": "2 V at 2.78 Å, 8 Pt (2 at 2.78, 4 at 2.83 and 2 at 2.84 Å) and 2 Zr at 2.82 Å [cuboctahedron]"}, "shortest_distances_of_other_pairs_Å": {"Zr–V": 3.92, "Zr–Zr": 4.0, "V–V": 4.0}, "lowest_mixture_of_other_formulas": [{"formula": "ZrPt3", "space_group": "P6_3/mmc", "share_of_atoms": 0.75, "formation_energy_eV_per_atom": -1.119, "structure_is_from": "the Materials Project"}, {"formula": "VPt3", "space_group": "Pm-3m", "share_of_atoms": 0.25, "formation_energy_eV_per_atom": -0.524, "structure_is_from": "the Materials Project"}], "energy_above_that_mixture_meV_per_atom": 15}, "notes_on_the_results": {"notes": ["The magnetic order is undecided, since the lowest states are too close to rank with confidence."]}, "run_times": {"relaxation_and_ground_state": ["The learned potential PET-OMat, first guess at the structure, which DFT may not use (16 atoms): 9 s on 4 vCPUs (Intel Xeon).", "Our DFT code, r²SCAN single point, 2 runs (16 atoms): 10 s (32 k-points, spin-polarised) and 15 s (196 k-points, light settings) on 4 vCPUs.", "Our DFT code, r²SCAN single point, 12 runs (spin-polarised): from 7 s (16 atoms, 200 k-points, light settings) to 1.7 min (64 atoms, 64 k-points, light settings) on 16 vCPUs, summing to 8.0 min.", "Our DFT code, r²SCAN relaxation (16 atoms, 196 k-points, spin-polarised, 4 steps): 20 s on 16 vCPUs (Intel Xeon).", "Our DFT code, r²SCAN single point with band energies (32 atoms, 576 k-points, bands at 77 k-points, spin-polarised): 2.4 min on 16 vCPUs (AMD EPYC).", "Our DFT code, r²SCAN single point with density of states (32 atoms, 50 k-points, 400-point k-mesh for the density of states, spin-polarised): 2.2 min on 16 vCPUs (Intel Xeon).", "Our DFT code, r²SCAN+SOC single point with density of states (32 atoms, 50 k-points, 400-point k-mesh for the density of states): 5.7 min on 16 vCPUs (Intel Xeon).", "Together these used 5.0 vCPU-hours."]}}